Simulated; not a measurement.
{"formula": "Cs3TlU2Se6", "space_group": "C2/m", "property": "relaxed structure and formation energy", "method": {"name": "r²SCAN+rVV10", "program": "dft", "known_error": "On compounds of Pa to Cm in our tests, with or without rVV10, it missed over 50 measured formation enthalpies by 0.07 to 0.08 eV per atom and 147 volumes by 2.2% on average. Its competing phases and elements may have used any of our builds. Put on one zero, their energies agreed within 0.13 meV per atom in nine of ten, but about one magnetic run in fifty ended in another state."}, "notes": ["A learned potential took the relaxation's first steps, and DFT finished it. No distortion of lower symmetry was looked for, except any that an order of spins or orbitals brings, so the crystal may be unstable against one.", "The values with spin–orbit coupling rest on a further run, with no atom moved and the spins started along c. All the others leave it out. With Pa to Cm we haven't tested the coupling's effect on the formation energy against measurement, and it can differ much between functionals and between programs.", "The hull is built from a list of measured and predicted phases of these elements, in the same method. Most of those were relaxed by a learned potential and then loosely by DFT, which in a few left the potential's cell as it was.", "In our tests the cohesive energies of Th to Cm missed by up to 1 eV per atom.", "Without spin–orbit coupling, which lowers free atoms of Tl, Pb, Bi and Po, the cohesive energy is too high.", "A label such as Cs1 counts that element's sites, in the structure's order.", "The formation energy is relative to bcc Cs, hcp Tl, α-U and trigonal Se.", "Our list of phases has no other structure of this formula, so none was compared.", "A partly filled 5f shell has several states in r²SCAN, and a calculation can end in one that is up to 0.1 eV per atom above the lowest, with another gap and another ranking of the magnetic orders.", "The moments on uranium are the spins alone, without the orbital moment, which opposes the spin and is usually as large or larger. The real moments on uranium, and their order, may be quite different, or they may vanish.", "Uranium has no stable isotope, so this crystal is radioactive.", "Its gap is called direct or indirect in the zone of the magnetic cell, which is twice as large as the crystal's primitive cell and folds its bands. r²SCAN puts the filled 5f levels of uranium too high and the empty ones too low, so the real gap may be much wider than r²SCAN's.", "With spin–orbit coupling a gap in r²SCAN+rVV10 is usually too narrow, so it needn't be nearer the real one than the gap without.", "r²SCAN+rVV10 can choose the wrong magnetic order, or give one to a crystal that really has none."], "caution": "Some of these results are doubtful; see the notes after them.", "structure": {"cell": {"a": 20.536, "b": 4.353, "c": 9.756, "beta": 107.51}, "sites": [["Cs", "2a", 0, 0, 0], ["Cs", "4i", 0.3503, 0, 0.6637], ["Tl", "2c", 0, 0, 0.5], ["U", "4i", 0.3287, 0, 0.1658], ["Se", "4i", 0.1731, 0, 0.6442], ["Se", "4i", 0.1814, 0, 0.0476], ["Se", "4i", 0.4656, 0, 0.2455]], "relaxed_in": "r²SCAN+rVV10", "before_relaxation": {"source": "a calculated one from the Alexandria database", "space_group": "C2/m", "cell": {"a": 20.763, "b": 4.349, "c": 9.923, "beta": 107.66}, "sites": [["Cs", "2a", 0, 0, 0], ["Cs", "4i", 0.3486, 0, 0.6592], ["Tl", "2c", 0, 0, 0.5], ["U", "4i", 0.3285, 0, 0.1618], ["Se", "4i", 0.1737, 0, 0.6499], ["Se", "4i", 0.1815, 0, 0.043], ["Se", "4i", 0.4651, 0, 0.2437]]}}, "values": {"formation_energy_eV_per_atom": -1.44, "energy_above_hull_meV_per_atom": 0, "cohesive_energy_eV_per_atom": 4.18, "band_gap_eV": 0.43, "gap_is_direct": true, "least_direct_gap_eV": 0.43, "density_g_per_cm3": 6.2, "volume_Å3_per_atom": 34.65, "magnetic_order": "antiferromagnetic", "kind_of_order_is_decided_in_this_method": true, "net_moment_μB_per_formula_unit": 0.0, "formation_energy_with_spin_orbit_eV_per_atom": -1.431, "band_gap_with_spin_orbit_eV": 0.31, "dimensions_of_bonding": 3, "is_polar": false, "nearest_neighbours_Å": {"U–Se": 2.68, "Tl–Se": 3.22, "Cs–Se": 3.46}, "neighbours": {"Cs1": "6 Se (4 at 3.46 and 2 at 3.61 Å)", "Cs2": "6 Se at 3.59 to 3.77 Å [CsSe₆ octahedron, angles 69 to 105°]", "Tl": "6 Se (4 at 3.22 and 2 at 3.41 Å) [TlSe₆ octahedron, angles 74 to 106°]", "U": "6 Se at 2.68 to 2.98 Å [USe₆ octahedron, uneven bonds, angles 83 to 99°]", "Se1": "2 U at 2.87 Å (99° apart), 1 Tl at 3.41 Å and 3 Cs (1 at 3.59 and 2 at 3.62 Å)", "Se2": "3 U (1 at 2.90 and 2 at 2.98 Å) and 3 Cs (1 at 3.61 and 2 at 3.77 Å)", "Se3": "1 U at 2.68 Å, 2 Tl at 3.22 Å and 3 Cs (2 at 3.46 and 1 at 3.61 Å)"}, "lowest_mixture_of_other_formulas": [{"formula": "Cs2USe3", "space_group": "C2/m", "share_of_atoms": 0.625, "formation_energy_eV_per_atom": -1.557, "structure_is_by_analogy": true}, {"formula": "Cs2U2Se5", "space_group": "Cmce", "share_of_atoms": 0.188, "formation_energy_eV_per_atom": -1.59, "structure_is_from": "Alexandria"}, {"formula": "Tl4USe4", "space_group": "C2/m", "share_of_atoms": 0.188, "formation_energy_eV_per_atom": -0.854, "structure_is_from": "Alexandria"}], "energy_above_that_mixture_meV_per_atom": -9}, "notes_on_the_results": {"notes": ["Through its 6 Se, Tl shares edges with 2 Tl and 4 U. Through its 6 Se, U shares edges with 2 Tl and 4 U. That count leaves out Cs.", "The relaxed crystal is itself among the listed phases, one from Alexandria.", "Spin–orbit coupling changes the gap by at most a third, and on average narrows the direct gaps by under a third of the least one, so the bands are taken not to be inverted by it. Its band edges weren't searched for again with spin–orbit coupling, so its gap with that may be too wide."]}, "run_times": {"relaxation_and_ground_state": ["The learned potential PET-OMat, first guess at the structure, which DFT may not use (12 atoms): 8 s on 4 vCPUs (AMD EPYC).", "r²SCAN+rVV10 single point (12 atoms, 24 k-points, spin-polarised): 45 s on 4 vCPUs (Intel Xeon).", "r²SCAN+rVV10 single point, 10 runs (light settings): from 9 s (12 atoms, 96 k-points) to 51 s (24 atoms, 60 k-points, spin-polarised) on 16 vCPUs, summing to 5.3 min.", "r²SCAN+rVV10 relaxation, 5 runs (spin-polarised): from 3.4 min (12 atoms, 240 k-points, 2 steps) to 8.8 min (12 atoms, 225 k-points, 3 steps) on 16 vCPUs, summing to 29 min.", "r²SCAN+rVV10 relaxation, 2 runs (24 atoms, spin-polarised): 5.3 min (24 k-points, 5 steps) and 7.7 min (56 k-points, 2 steps) on 32 vCPUs (AMD EPYC).", "r²SCAN+rVV10 single point, 4 runs (12 atoms, spin-polarised, light settings): from 35 s (108 k-points) to 82 s (120 k-points) on 16 vCPUs, summing to 4.0 min.", "r²SCAN+rVV10 relaxation, with its SCF unconverged (24 atoms, 24 k-points, spin-polarised): 3.0 min on 16 vCPUs (AMD EPYC).", "r²SCAN+rVV10 single point with band energies, 3 runs (24 atoms, spin-polarised): from 30 s (16 k-points, bands at 11 k-points) to 1.8 min (56 k-points, bands at 68 k-points) on 16 vCPUs (AMD EPYC), summing to 3.0 min.", "r²SCAN+rVV10+SOC single point with band energies (24 atoms, 16 k-points, bands at 11 k-points): 93 s on 16 vCPUs (AMD EPYC).", "Together these used 19 vCPU-hours."]}}